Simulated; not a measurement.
{"formula": "La8CuSn2", "space_group": "C2/m", "property": "Bader charges", "method": {"name": "r²SCAN, with Bader's analysis of the density", "program": "our DFT code", "known_error": "In our tests on over 100 crystals, our DFT code's and VASP's mean charges of an element differed by 0.01 e in the median, and by about 0.3 e at most, in perchlorates, where our DFT code's match a calculation with all the electrons."}, "notes": ["Sites are numbered by element in the order of the structure's list, and are given only where an element's atoms differ by 0.05 e or more.", "A Bader charge is not an oxidation state: in a salt it's usually smaller, and in an alloy it also counts how the atoms share the space.", "Our own script averages the atoms' charges, and gives any maximum of the density on a bond between two like atoms of a non-metal or metalloid to those atoms.", "Electrons between the atoms, as in an electride, count as an atom's unless the density has a maximum there.", "The values leave out spin–orbit coupling."], "values": {"mean_charges_e": {"La": 0.69, "Cu": -1.77, "Sn": -1.88}, "charges_of_unlike_sites_e": {"La1": 0.63, "La2": 0.77, "La3": 0.79, "La4": 0.58}, "mean_basin_volumes_Å3": {"La": 30.5, "Cu": 29.8, "Sn": 40.6}}, "structure": {"cell": {"a": 20.18, "b": 5.293, "c": 6.981, "beta": 107.91}, "sites": [["La", "4i", 0.0884, 0, 0.454], ["La", "4i", 0.1512, 0, 0.9875], ["La", "4i", 0.2821, 0, 0.7004], ["La", "4i", 0.4883, 0, 0.2088], ["Cu", "2a", 0, 0, 0], ["Sn", "4i", 0.3257, 0, 0.272]], "relaxed_in": "r²SCAN", "starting_structure": "a calculated one from the Alexandria database"}, "ground_state": {"method": "r²SCAN", "program": "our DFT code", "energy_above_hull_meV_per_atom": 32, "magnetic_order": "none"}, "run_times": {"this_property": ["Our DFT code, r²SCAN single point with Bader charges (11 atoms, 240 k-points): 23 s on 16 vCPUs (AMD EPYC)."]}}